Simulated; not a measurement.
{"material": "amorphous Al₄₇Sr₁₉Hf₁₈La₁₆ oxide", "family": "amorphous high-κ oxides", "design": {"base": "Al", "second": "Sr", "second_percent": 19, "third": "La", "third_percent": 16, "fourth": "Hf", "fourth_percent": 18, "nitrogen": 0}, "nominal_atomic_percent": {"Al": 18.84, "Hf": 7.21, "La": 6.41, "O": 59.92, "Sr": 7.62}, "method": "One cell of this glass, which learned potentials quenched from the melt and DFT then relaxed. One cell's values scatter about the glass's. Springs kept the hot anions from pairing. So fast a quench leaves more disorder than a real glass has, and the composition may really crystallise or unmix. VASP then calculated the cells in r²SCAN+rVV10 at one k-point, without spin. A cell counts as relaxed if no force is over 0.15 eV/Å. A learned potential proposes how the ions follow a strain or a field, and directions in which it slides are pinned. That can leave one cell's modulus a fifth too high. The moduli are Voigt's averages, an upper bound. Neighbours are counted within 1.32 times the cation's usual distance to its three nearest anions, and their means are over the cations. The mean bond length averages each kind of bond's median. The formation energy is from the elements' crystals and molecules, whose runs had their own cutoff and k-meshes, with no correction. The electrons' responses are plain r²SCAN's. The spectrum is of independent electrons on a finer mesh, with the empty bands raised by HSE06's shift. Tauc's line is fitted where α is 30,000 to 200,000 per cm, and no gap is given where it ends well below the cells' lowest transitions. The index is at 633 nm, from ε∞ in a finite field, with that spectrum's dispersion.", "check_against_measurements": {"summary": "Against measurements on dense films and bulk glasses of oxides and oxynitrides, this method's mean error, and its root-mean-square error in a change, were: density 1% low and 5% (45 cases); Young's modulus 18% low and 21% (29 cases); index 1% high and 3% (34 cases); dielectric constant κ 3% low and 37% (76 cases); Tauc gap 13% low and 23% (31 cases, and 1 with no value). Over amorphous materials of all sorts, they were 1% high and 2% for 50 bond lengths, and 1% high and 13% for 53 coordination numbers. No formation energy or thermal conductivity was compared.", "properties": {"density": {"bar": "met", "least_change_taken_as_resolved": "12%"}, "Young's modulus": {"bar": "missed, with an error in a change of 21% (23% among films), against a bar of 11% and 64% for predicting no change", "least_change_taken_as_resolved": "26%"}, "refractive index": {"bar": "missed, with an error in a change of 4.1% among films, against a bar of 3.5% and 19% for predicting no change", "least_change_taken_as_resolved": "7%"}, "dielectric constant κ": {"bar": "missed, with an error in a change of 37% (45% among films), against a bar of 15% and 90% for predicting no change", "least_change_taken_as_resolved": "57%"}, "Tauc gap": {"bar": "missed, with an error in a change of 23%, against a bar of 9% and 39% for predicting no change", "least_change_taken_as_resolved": "26%"}, "mean bond length": {"bar": "missed, with an error in a change of 2.7% among films, against a bar of 2% and 22% for predicting no change", "least_change_taken_as_resolved": "4%"}, "mean coordination number": {"bar": "missed, with an error in a change of 13% (15% among films), against a bar of 10% and 69% for predicting no change", "least_change_taken_as_resolved": "17%"}}}, "atoms_in_the_cell": {"Al": 18, "Hf": 7, "La": 6, "O": 57, "Sr": 7}, "density_g_per_cm3": 5.082, "youngs_modulus_gpa": 114.5, "mean_coordination": 5.421, "mean_bond_length_angstrom": 2.157, "formation_energy_ev_per_atom": -3.445, "bulk_modulus_gpa": 91.295, "shear_modulus_gpa": 44.347, "failures": [], "structure_from_the_learned_potential": {"cubic_cell_side_angstrom": 11.023, "positions_angstrom": {"Al": [[1.869, 2.583, 2.11], [0.974, 6.939, 10.512], [4.158, 2.338, 4.556], [7.561, 0.082, 10.139], [5.768, 7.724, 5.086], [5.33, 10.605, 3.815], [3.948, 2.899, 7.604], [2.171, 5.562, 1.92], [10.938, 8.311, 6.175], [1.855, 1.437, 5.343], [7.596, 7.152, 3.35], [0.946, 5.612, 7.277], [10.386, 2.082, 3.643], [6.734, 3.531, 0.841], [3.295, 9.4, 5.787], [5.332, 0.347, 6.758], [7.547, 0.697, 2.264], [1.351, 1.925, 8.577]], "Hf": [[6.837, 3.155, 8.609], [2.406, 6.505, 4.79], [1.436, 10.588, 0.127], [5.355, 5.363, 3.2], [9.976, 2.683, 6.885], [1.032, 9.961, 3.838], [4.359, 6.198, 7.245]], "La": [[4.529, 0.897, 0.357], [9.595, 8.907, 0.614], [10.363, 10.413, 8.383], [9.857, 5.26, 2.369], [8.46, 10.114, 5.362], [6.227, 8.839, 8.584]], "O": [[10.747, 2.513, 9.005], [6.761, 10.375, 6.911], [3.302, 2.358, 6.077], [5.668, 4.855, 1.341], [3.147, 7.753, 6.494], [9.44, 0.726, 6.71], [7.514, 5.374, 3.715], [4.635, 6.265, 5.087], [8.919, 1.375, 3.09], [2.557, 10.839, 5.019], [7.565, 7.904, 4.907], [6.075, 7.251, 6.845], [4.09, 10.211, 7.21], [10.516, 9.032, 4.582], [10.48, 10.874, 10.804], [5.258, 0.96, 4.971], [4.492, 10.733, 2.332], [2.078, 1.261, 0.979], [10.586, 6.332, 0.364], [3.48, 6.105, 2.939], [2.358, 8.439, 4.165], [0.832, 9.685, 1.915], [6.504, 2.057, 1.861], [7.032, 10.556, 3.458], [7.634, 4.945, 8.849], [1.546, 0.288, 9.195], [2.619, 2.235, 3.695], [0.121, 2.903, 2.282], [0.664, 8.655, 10.256], [2.789, 2.864, 8.899], [5.887, 7.399, 3.059], [5.375, 1.828, 7.7], [5.788, 3.056, 10.422], [1.03, 5.777, 3.254], [8.462, 3.974, 0.839], [5.181, 3.631, 4.15], [0.434, 0.871, 4.268], [1.133, 6.176, 8.935], [2.534, 5.22, 6.531], [0.581, 6.727, 5.909], [8.321, 9.572, 9.585], [2.354, 6.625, 0.533], [4.406, 7.09, 9.0], [4.939, 4.345, 7.891], [3.273, 9.854, 10.951], [10.474, 4.689, 7.3], [0.994, 9.433, 6.933], [9.43, 8.401, 7.054], [5.872, 10.714, 9.974], [2.529, 3.979, 1.321], [8.043, 10.974, 0.806], [8.87, 7.412, 2.269], [0.933, 1.864, 6.811], [9.938, 3.204, 4.887], [7.995, 1.668, 9.493], [4.871, 9.227, 4.825], [7.983, 3.186, 6.864]], "Sr": [[7.43, 2.9, 4.546], [3.787, 8.428, 1.853], [9.785, 1.965, 0.314], [3.951, 4.816, 10.377], [2.639, 8.913, 8.689], [9.815, 4.797, 9.677], [8.348, 6.048, 6.659]]}}, "structure_relaxed_by_dft": {"cubic_cell_side_angstrom": 11.018, "positions_angstrom": {"Al": [[1.824, 2.594, 2.092], [0.981, 6.932, 10.512], [4.161, 2.331, 4.529], [7.579, 0.055, 10.183], [5.743, 7.748, 5.108], [5.251, 10.576, 3.845], [3.963, 2.886, 7.595], [2.155, 5.575, 1.911], [11.017, 8.349, 6.083], [1.87, 1.451, 5.314], [7.588, 7.181, 3.368], [0.956, 5.618, 7.264], [10.348, 2.06, 3.666], [6.724, 3.507, 0.861], [3.135, 9.412, 5.852], [5.308, 0.333, 6.736], [7.519, 0.659, 2.304], [1.361, 1.915, 8.544]], "Hf": [[6.833, 3.126, 8.618], [2.426, 6.488, 4.784], [1.424, 10.59, 0.095], [5.37, 5.372, 3.215], [9.985, 2.697, 6.878], [1.063, 9.983, 3.815], [4.367, 6.182, 7.242]], "La": [[4.512, 0.902, 0.371], [9.614, 8.882, 0.625], [10.348, 10.41, 8.36], [9.838, 5.247, 2.393], [8.452, 10.143, 5.31], [6.175, 8.862, 8.585]], "O": [[10.744, 2.494, 8.975], [6.75, 10.367, 6.895], [3.321, 2.35, 6.062], [5.658, 4.836, 1.35], [3.165, 7.71, 6.503], [9.45, 0.733, 6.688], [7.515, 5.394, 3.737], [4.653, 6.252, 5.087], [8.862, 1.292, 3.229], [2.631, 10.886, 4.925], [7.554, 7.917, 4.937], [6.077, 7.24, 6.861], [4.063, 10.212, 7.239], [10.505, 9.066, 4.524], [10.465, 10.864, 10.734], [5.279, 0.968, 4.969], [4.427, 10.745, 2.35], [2.044, 1.276, 0.95], [10.606, 6.312, 0.38], [3.479, 6.075, 2.934], [2.328, 8.419, 4.159], [0.806, 9.722, 1.889], [6.496, 2.027, 1.875], [6.953, 10.484, 3.443], [7.644, 4.916, 8.875], [1.532, 0.262, 9.138], [2.611, 2.294, 3.67], [0.068, 2.866, 2.285], [0.66, 8.646, 10.238], [2.8, 2.845, 8.889], [5.875, 7.42, 3.074], [5.384, 1.807, 7.699], [5.784, 3.032, 10.432], [1.019, 5.762, 3.249], [8.452, 3.946, 0.871], [5.184, 3.636, 4.15], [0.444, 0.881, 4.268], [1.146, 6.19, 8.924], [2.54, 5.198, 6.525], [0.592, 6.727, 5.893], [8.304, 9.536, 9.594], [2.37, 6.654, 0.534], [4.4, 7.068, 9.011], [4.961, 4.323, 7.897], [3.258, 9.843, 10.926], [10.473, 4.704, 7.306], [1.222, 9.455, 6.67], [9.569, 8.489, 7.047], [5.883, 10.699, 10.05], [2.45, 3.994, 1.27], [8.098, 10.965, 0.85], [8.864, 7.422, 2.279], [0.944, 1.881, 6.779], [9.921, 3.224, 4.88], [7.998, 1.633, 9.506], [4.797, 9.219, 4.874], [7.991, 3.179, 6.887]], "Sr": [[7.41, 2.901, 4.591], [3.778, 8.428, 1.848], [9.786, 1.95, 0.297], [3.961, 4.82, 10.382], [2.637, 8.866, 8.698], [9.829, 4.78, 9.687], [8.357, 6.067, 6.678]]}}, "run_times": ["melt and quench on the learned potential PET-MAD-S 1.6 (with VASP's single points, to correct its pressure), 6 runs (95 to 102 atoms): 6,127 to 7,832 s each on 4 vCPUs (AMD EPYC).", "r²SCAN+rVV10 relaxation in VASP, 6 runs (95 to 102 atoms): 427 to 1,310 s each on 16 vCPUs (AMD EPYC, Intel Xeon).", "r²SCAN response to a field in VASP, 4 runs (95 to 102 atoms): 1,554 to 4,990 s each on 16 vCPUs (AMD EPYC).", "r²SCAN+rVV10 force constants in VASP, 4 runs (95 to 102 atoms): 662 to 1,087 s each on 16 vCPUs (AMD EPYC).", "r²SCAN+rVV10 elastic constants in VASP, 6 runs (95 to 102 atoms): 1,091 to 2,996 s each on 16 vCPUs (AMD EPYC).", "HSE06 levels in VASP, 4 runs (95 to 102 atoms): 159 to 427 s each on 16 vCPUs (AMD EPYC, Intel Xeon).", "r²SCAN optical spectrum in VASP, 4 runs (95 to 102 atoms): 936 to 1,352 s each on 16 vCPUs (AMD EPYC)."]}